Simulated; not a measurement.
{"formula": "LiBiF4", "space_group": "I4_1/a", "property": "relaxed structure and formation energy", "method": {"name": "r²SCAN", "program": "dft", "known_error": "On oxides and halides in our tests, it missed measured formation enthalpies by 0.07 eV per atom and volumes by 1% on average. Its competing phases and elements may have used any of our builds. Put on one zero, their energies agreed within 0.13 meV per atom in nine of ten, but about one magnetic run in fifty ended in another state."}, "notes": ["A learned potential took the relaxation's first steps, and DFT finished it. No distortion of lower symmetry was looked for, except any that an order of spins or orbitals brings, so the crystal may be unstable against one.", "The values with spin–orbit coupling rest on a further run, with no atom moved. All the others leave it out. In our tests on four compounds of Pb, formation energies lay 0.12 eV per atom below measured enthalpies on average without the coupling, and 0.03 below with it.", "The hull is built from a list of measured and predicted phases of these elements, in the same method. Most of those were relaxed by a learned potential and then loosely by DFT, which in a few left the potential's cell as it was.", "Without spin–orbit coupling, which lowers free atoms of Tl, Pb, Bi and Po, the cohesive energy is too high.", "The formation energy is relative to bcc Li, rhombohedral Bi and F₂ molecules.", "Without spin–orbit coupling, the gap in r²SCAN of a compound of Pb, Bi or Po can be far wider than the real one, as it is in PbTe and Bi₂Te₃.", "With spin–orbit coupling a gap in r²SCAN is usually too narrow, so it needn't be nearer the real one than the gap without."], "structure": {"origin_choice": 2, "cell": {"a": 5.264, "c": 11.239}, "sites": [["Li", "4a", 0, 0.25, 0.125], ["Bi", "4b", 0, 0.25, 0.625], ["F", "16f", 0.158, 0.0243, 0.795]], "relaxed_in": "r²SCAN", "before_relaxation": {"source": "a measured one from the Crystallography Open Database", "space_group": "I4_1/a", "origin_choice": 2, "cell": {"a": 5.301, "c": 11.319}, "sites": [["Li", "4a", 0, 0.25, 0.125], ["Bi", "4b", 0, 0.25, 0.625], ["F", "16f", 0.152, 0.024, 0.796]]}}, "values": {"formation_energy_eV_per_atom": -2.8, "energy_above_hull_meV_per_atom": 0, "cohesive_energy_eV_per_atom": 4.03, "band_gap_eV": 5.4, "gap_is_direct": false, "least_direct_gap_eV": 5.63, "density_g_per_cm3": 6.22, "volume_Å3_per_atom": 12.98, "magnetic_order": "none", "formation_energy_with_spin_orbit_eV_per_atom": -2.695, "band_gap_with_spin_orbit_eV": 4.55, "least_direct_gap_with_spin_orbit_eV": 4.71, "dimensions_of_bonding": 3, "is_polar": false, "nearest_neighbours_Å": {"Li–F": 1.89, "Bi–F": 2.34}, "neighbours": {"Li": "4 F at 1.89 Å [LiF₄ tetrahedron, angles 103 to 123°]", "Bi": "8 F (4 at 2.34 and 4 at 2.40 Å) [BiF₈ triangular dodecahedron]", "F": "1 Li at 1.89 Å and 2 Bi at 2.34 and 2.40 Å"}, "shortest_distances_of_other_pairs_Å": {"Li–Bi": 3.72, "Li–Li": 3.85, "Bi–Bi": 3.85}, "lowest_mixture_of_other_formulas": [{"formula": "BiF3", "space_group": "Pnma", "share_of_atoms": 0.667, "formation_energy_eV_per_atom": -2.612, "structure_is_from": "the Materials Project"}, {"formula": "LiF", "space_group": "Fm-3m", "share_of_atoms": 0.333, "formation_energy_eV_per_atom": -3.171, "structure_is_from": "the Materials Project"}], "energy_above_that_mixture_meV_per_atom": -1}, "measured": ["Measured at an unlisted temperature: a = 5.301 Å and c = 11.319 Å (Schultheiss et al., Journal of Crystal Growth 80, 261, 1987; COD 1540929). The relaxed volume is 2.1% smaller. In the measured cell, the relaxed fractional coordinates put every atom within 0.04 Å of its measured place.", "Measured: volume 13.25 Å³/atom (diffraction)."], "notes_on_the_results": {"notes": ["Through its 4 F, Li shares corners with 8 Bi. Through its 8 F, Bi shares edges with 4 Bi, and corners with 8 Li.", "Learned potentials relaxed some other structures of this formula and put them higher, and DFT didn't calculate them, so one may still be lower. The nearest are in space groups P2_13 and Fd-3m, and are estimated to lie about 55 and 205 meV per atom higher.", "The relaxed crystal is itself among the listed phases, one from the Materials Project, and the Materials Project or the COD lists a sample in its space group.", "No moments survive from a start with parallel spins.", "The band gap is indirect, from Γ to a point near k = (0.56, 0.03, 0). The least direct gap lies at a point near k = (0.47, 0.03, 0). Here k is in the reciprocal axes of the conventional cell."]}, "run_times": {"relaxation_and_ground_state": ["r²SCAN single point, 3 runs (12 atoms): from 5 s (36 k-points) to 10 s (245 k-points) on 4 vCPUs (AMD EPYC), summing to 24 s.", "r²SCAN relaxation (12 atoms, 75 k-points, 4 steps): 8 s on 4 vCPUs (AMD EPYC).", "r²SCAN single point with band energies, 3 runs (12 atoms, 75 k-points): from 7 s (bands at 15 k-points) to 11 s (bands at 81 k-points) on 4 vCPUs (AMD EPYC), summing to 26 s.", "r²SCAN+SOC single point with band energies, 2 runs (12 atoms, 36 k-points): 8 s (with a search for the band edges over many further k-points) and 12 s (bands at 12 k-points) on 16 vCPUs (AMD EPYC).", "Together these used 9.2 vCPU-minutes."]}}